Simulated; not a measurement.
{"formula": "NpZn3P3", "space_group": "P6_3/mmc", "property": "magnetic ground state among collinear orders", "method": {"name": "r²SCAN", "program": "dft", "known_error": "On compounds of Ce, Yb and the actinides in our tests, it told rightly whether a magnet has a net moment or is an antiferromagnet in 29 of 41, and gave moments to 30 of 43 that have no magnetic order."}, "notes": ["The moments are spins alone, and a site's is that within a sphere whose radius is about 0.4 of its atom's shortest bond.", "A label such as P2 counts that element's sites, in the structure's order.", "The values with spin–orbit coupling rest on a further run, with no atom moved and the spins started along c. All the others leave it out. A small change in an actinide's spin doesn't show that the coupling matters little.", "The polarisation is averaged over about 0.1 eV.", "A partly filled 5f shell has several states in r²SCAN, and a calculation can end in one that is up to 0.1 eV per atom above the lowest, with another gap and another ranking of the magnetic orders. In our tests, r²SCAN's volumes for metals with moments on uranium, plutonium or americium ran from 6% too small to 15% too large.", "The moments on neptunium are the spins alone, without the orbital moment, which opposes the spin and is usually as large or larger. The real moments on neptunium, and their order, may be quite different, and in many such metals they vanish.", "r²SCAN can give a metal moments that are too large, or that the real one lacks, and can choose the wrong order."], "caution": "Some of these results are doubtful; see the notes after them.", "values": {"magnetic_order": "ferromagnetic", "kind_of_order_is_decided_in_this_method": false, "net_moment_μB_per_formula_unit": 4.0, "magnetisation_T": 0.34, "site_moments_μB": {"Np": 3.61, "P2": -0.03}, "spin_polarisation_at_fermi_level_percent": 100, "whole_band_gap_of_the_insulating_spin_eV": 0.82, "with_spin_orbit": {"sizes_of_spin_moments_μB": {"Np": 3.45}, "net_spin_moment_μB_per_formula_unit": 3.87}, "without_it_on_the_same_k_points": {"sizes_of_spin_moments_μB": {"Np": 3.61}, "net_spin_moment_μB_per_formula_unit": 4.0}, "list_of_orders": [{"order": "parallel spins", "energy_meV_per_magnetic_atom": 0}, {"order": "spins opposed in none of the Np–Np pairs at 4.00 Å and half at 9.88 Å", "energy_meV_per_magnetic_atom": 0.1}, {"order": "spins opposed in none of the Np–Np pairs at 4.00 Å and all at 9.88 Å", "energy_meV_per_magnetic_atom": 0.5}, {"order": "spins opposed in 1/3 of the Np–Np pairs at 4.00 Å and none at 9.88 Å", "energy_meV_per_magnetic_atom": 12.2}]}, "structure": {"cell": {"a": 4, "c": 19.756}, "sites": [["Np", "2a", 0, 0, 0], ["Zn", "2c", "1/3", "2/3", 0.25], ["Zn", "4f", "1/3", "2/3", 0.6288], ["P", "2d", "1/3", "2/3", 0.75], ["P", "4f", "1/3", "2/3", 0.0859]], "relaxed_in": "r²SCAN", "starting_structure": "a guess, made by putting other elements into another crystal's structure, and relaxing or resizing it with learned potentials"}, "ground_state": {"method": "r²SCAN", "program": "dft", "energy_above_hull_meV_per_atom": 0}, "notes_on_the_results": {"notes": ["By their coarse meshes of k-points, the list's energies can be several meV off.", "The magnetic order is undecided, since the lowest states are too close to rank with confidence. One of them has opposed spins and no net moment, and the values are for another.", "This is the lowest state found from eight collinear starts. The list's distances and energies, per Np, are from rougher runs with fewer k-points, on the structure relaxed from parallel spins. With the full k-points, and relaxed only where that promised a gain, the best other state lies within 0.1 meV per Np of it. The list leaves out further states, from +23 up.", "It is a half-metal, with its gap in the minority spin. DFT can miss strong correlation in the 5f bands of neptunium, so the real states at the Fermi level may be quite different."]}}